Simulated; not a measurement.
{"formula": "PdPtCu2", "space_group": "P4/mmm", "property": "plasma frequency and Fermi velocity", "method": {"name": "r²SCAN", "program": "The DFT code and BoltzTraP2 26.3.1", "known_error": "In our tests on 28 metals, its plasma frequencies missed the measured ones by 13% in the median and were mostly too high, most of all in the magnets Fe and FeSn, at 1.7 and 2.6 times the measured."}, "notes": ["BoltzTraP2 interpolated the bands from 5814 irreducible k-points. The sums over the Fermi surface are at 300 K, without spin–orbit coupling. The plasma frequency is Drude's, unscreened. All electrons are taken to have one mean free path λ, which isn't calculated. Correlations that make electrons heavier are left out."], "caution": "The crystal's structure or ground state is in some doubt; see the notes after the results.", "structure": {"cell": {"a": 3.914, "c": 3.486}, "sites": [["Pd", "1a", 0, 0, 0], ["Pt", "1c", 0.5, 0.5, 0], ["Cu", "2e", 0, 0.5, 0.5]], "relaxed_in": "r²SCAN", "starting_structure": "a calculated one from the Alexandria database"}, "values": {"plasma_frequency_eV": 6.58, "rms_fermi_velocity_1e5_m_per_s": 5.78, "resistivity_times_mean_free_path_1e-16_ohm_m2": 7.88, "lowest_plasma_frequency_eV": 6.55, "highest_plasma_frequency_eV": 6.59, "resistivity_times_mean_free_path_along_best_axis_1e-16_ohm_m2": 7.51, "resistivity_times_mean_free_path_along_worst_axis_1e-16_ohm_m2": 8.74}, "ground_state": {"method": "r²SCAN", "program": "dft", "energy_above_hull_meV_per_atom": 19, "magnetic_order": "none"}, "notes_on_the_results": {"notes": ["The plasma frequency is 6.59 eV in the ab plane and 6.55 along c, with a root mean square of 6.58. On their own k-mesh, these sums have 0.66 states per eV and atom at the Fermi level.", "The resistivity times λ is 7.51 × 10⁻¹⁶ Ω m² in the ab plane and 8.74 along c, with a harmonic mean of 7.88.", "The remaining notes are on the crystal's structure and ground state.", "Another structure of this formula, one from Alexandria in space group Cmmm, lies 9 meV per atom below the crystal."]}, "run_times": {"this_property": ["r²SCAN single point with band energies, 7 runs (4 atoms, 784 k-points): from 10 s to 13 s (both of those: bands at 320 k-points) on 4 vCPUs (Intel Xeon), summing to 81 s.", "r²SCAN single point with band energies, 6 runs (4 atoms, 784 k-points): from 5 s to 9 s (both of those: bands at 1,454 k-points) on 16 vCPUs, summing to 42 s.", "BoltzTraP2, band interpolation and Boltzmann transport, 4 runs (4 atoms): from 18 s (8 bands, 140 irreducible k-points) to 52 s (10 bands, 2,197 irreducible k-points) on 4 vCPUs (Intel Xeon), summing to 2.0 min.", "BoltzTraP2, band interpolation and Boltzmann transport (4 atoms, 10 bands, 5,814 irreducible k-points): 3.8 min on 32 vCPUs (AMD EPYC).", "Together these used 2.4 vCPU-hours."]}}